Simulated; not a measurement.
{"formula": "Cu3Ag", "space_group": "I4/mmm", "property": "relaxed structure and formation energy", "method": {"name": "r²SCAN", "program": "dft", "known_error": "On alloys and other crystals with few anions or none in our tests, it missed measured formation enthalpies by 0.05 eV per atom and volumes by 1.5% on average. Its competing phases and elements may have used any of our builds. Put on one zero, their energies agreed within 0.13 meV per atom in nine of ten, but about one magnetic run in fifty ended in another state."}, "notes": ["A learned potential took the relaxation's first steps, and DFT finished it. No distortion of lower symmetry was looked for, except any that an order of spins or orbitals brings, so the crystal may be unstable against one.", "The hull is built from a list of measured and predicted phases of these elements, in the same method. Most of those were relaxed by a learned potential and then loosely by DFT, which in a few left the potential's cell as it was.", "In our tests the cohesive energies of 22 transition metals missed by 0.4 eV per atom on average, and a compound carries its elements' errors in proportion.", "The states at the Fermi level are averaged over about 0.1 eV.", "A label such as Cu1 counts that element's sites, in the structure's order.", "The formation energy is relative to fcc Cu and fcc Ag.", "The relaxed crystal is itself among the listed phases, one from the Materials Project."], "structure": {"cell": {"a": 3.722, "c": 7.471}, "sites": [["Cu", "2a", 0, 0, 0], ["Cu", "4d", 0, 0.5, 0.25], ["Ag", "2b", 0, 0, 0.5]], "relaxed_in": "r²SCAN", "before_relaxation": {"source": "a calculated one from the Open Quantum Materials Database", "space_group": "I4/mmm", "cell": {"a": 3.763, "c": 7.524}, "sites": [["Cu", "2a", 0, 0, 0], ["Cu", "4d", 0, 0.5, 0.25], ["Ag", "2b", 0, 0, 0.5]]}}, "values": {"formation_energy_eV_per_atom": 0.102, "energy_above_hull_meV_per_atom": 102, "cohesive_energy_eV_per_atom": 3.54, "band_gap_eV": 0.0, "states_at_fermi_level_per_eV_per_atom": 0.28, "unenhanced_sommerfeld_coefficient_mJ_per_K2_per_mol_of_atoms": 0.66, "density_g_per_cm3": 9.58, "volume_Å3_per_atom": 12.94, "magnetic_order": "none", "dimensions_of_bonding": 3, "is_polar": false, "nearest_neighbours_Å": {"Cu–Ag": 2.63, "Cu–Cu": 2.63}, "neighbours": {"Cu1": "4 Ag at 2.63 Å and 8 Cu at 2.64 Å [cuboctahedron]", "Cu2": "8 Cu (4 at 2.63 and 4 at 2.64 Å) and 4 Ag at 2.64 Å [cuboctahedron]", "Ag": "12 Cu (4 at 2.63 and 8 at 2.64 Å) [cuboctahedron]"}, "shortest_distances_of_other_pairs_Å": {"Ag–Ag": 3.72}, "lowest_mixture_of_other_formulas": [{"formula": "Cu", "share_of_atoms": 0.75}, {"formula": "Ag", "share_of_atoms": 0.25}], "energy_above_that_mixture_meV_per_atom": 102}, "notes_on_the_results": {"notes": ["Another structure of this formula, one from OQMD in space group P4/nmm, lies 44 meV per atom below the crystal. That structure has a formation energy of 0.058 eV per atom and 12.9 Å³ per atom, and is listed with 8 atoms in its primitive cell. On its own mesh of k-points, that structure's gap is zero in r²SCAN.", "No lower state came from starting with parallel spins."]}, "run_times": {"relaxation_and_ground_state": ["The learned potential PET-MAD, first guess at the structure, which DFT may not use (4 atoms): 9 s on 4 vCPUs (AMD EPYC).", "r²SCAN single point, 4 runs (4 atoms): from 8 s (200 k-points, spin-polarised) to 12 s (600 k-points, spin-polarised, light settings) on 4 vCPUs (Intel Xeon), summing to 38 s.", "r²SCAN relaxation (4 atoms, 800 k-points, 7 steps): 18 s on 4 vCPUs (Intel Xeon).", "r²SCAN relaxation (4 atoms, 3,888 k-points, 7 steps): 10 s on 16 vCPUs (Intel Xeon).", "r²SCAN single point with band energies (4 atoms, 864 k-points, bands at 336 k-points): 20 s on 4 vCPUs (Intel Xeon).", "Together these used 8.3 vCPU-minutes."]}}